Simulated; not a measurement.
{"material": "amorphous SiO₂/largely crystalline HfO₂ with an oxide layer of 75% Ta and 25% Dy", "family": "dipole layers between amorphous silica and largely crystalline hafnia", "design": {"dopant": "Dy", "codopant": "Ta", "share": 75}, "added_cations_1e14_per_cm2": {"Dy": 1.81, "Ta": 5.44}, "method": "Learned potentials made this structure. NEP89 quenched the two films, and PET-MAD relaxed them, and then, with every mass set to 25 u, melted the middle of the stack at 5000 K, held it at 3200 K for 4.5 ps, cooled it to 1400 K in 9 ps and then to 100 K, and relaxed it. r²SCAN in our DFT code at 500 eV (PAW, Γ point, dipole correction) then relaxed it for up to 12 steps, towards 0.12 eV/Å. Atoms tagged 0 stayed where the potentials put them, and those tagged 2 moved as one body. The undoped stacks' and crystalline oxides' values were calculated beforehand in our DFT code, with the same PAW files. A threshold shift is the vacuum step of a blank, which is the same stack with a layer of HfO₂, less this stack's. The learned potential is poor for open 4f shells, so it melted Y in place of Dy, and only the DFT relaxation tells the two apart. There Dy is trivalent, with its 4f electrons held in the core, so their levels are left out of the gap.", "check_against_measurements": "This method missed its check: for six elements, differences between mean shifts were 0.32 V off, where 0.25 was allowed and predicting no change gives 0.44. That supports a large change's direction, and not its size. The other quantities are unchecked. Measured with Dy alone, in other stacks: about −0.25 V from a 1 nm cap, of which an unknown share reached the interface (Van Elshocht et al., Journal of Vacuum Science and Technology B 27, 209, 2009).", "limits": "There is no silicon channel, gate metal or fixed charge, and the layer was put at the interface by hand. The potentials have no explicit long-range electrostatics. PET-MAD's energies favour large dipoles more than r²SCAN's do, so it probably exaggerates differences between layers. The slab's free faces can set its gap. The melt's height is fixed by an assumed volume for each oxide, which the added thickness mostly repeats.", "note": "This is one small glass. Its step scatters from glass to glass by 0.6 to 1.2 V, depending on the layer, so only the mean of many is a prediction. A state's shares are as our DFT code divides it among the atoms, and another division would give other shares.", "caution": "Some of these results are doubtful; see the notes after them.", "zero_of_the_shifts": "The blank only adds HfO₂ to HfO₂, which should shift nothing, yet its vacuum step lies 0.26 ± 0.05 V from that of the stack with no layer, for an unknown cause. So the zero of these shifts is unsure by about that much, and those from the blank were mostly more negative than the measured ones. This layer's mean shift is negative from the blank and positive from the stack with no layer, so the calculation doesn't show which way it moves a threshold.", "threshold_shift_of_all_cells_V": {"mean": -0.129, "standard_error": 0.079, "cells": 127, "mean_from_the_stack_with_no_layer": 0.136}, "r2SCAN": {"vacuum_step_hafnia_less_silica_eV": -1.186, "slab_gap_eV": 3.772, "highest_filled_state_shares": {"O": 0.95, "Si": 0.0, "Hf": 0.05, "Dy": 0.0, "Ta": 0.0}, "lowest_empty_state_shares": {"O": 0.36, "Si": 0.02, "Hf": 0.05, "Dy": 0.01, "Ta": 0.56}, "threshold_shift_V": 0.041, "largest_force_left_eV_per_angstrom": 0.352, "dopants": {"Dy": {"effective_coordination_number": 5.99, "oxygen_bond_angstrom": 2.298, "share_of_its_oxygens_on_Si": 0.33, "share_of_its_oxygens_on_Hf": 0.58}, "Ta": {"effective_coordination_number": 4.96, "oxygen_bond_angstrom": 1.941, "share_of_its_oxygens_on_Si": 0.42, "share_of_its_oxygens_on_Hf": 0.33}}, "Si_O_Si_bridges": 42, "oxygens_on_one_Si": 12, "O_O_bonds": 0}, "structure_from_the_learned_potentials": {"cell_angstrom": [10.5, 10.5, 30.0], "elements": "O O O O O O O O O Si O O Si Si O Si Si Si O O O O O O O Si O O O O O Si O O O O O O O O O O Si Si Si O Si O O O Si O O O Si Si O O Si Si Si O Si O Si Si O O Si O Si Si O Hf O O Hf Hf Hf O O Hf Hf O O O O Hf O O O O Hf Hf Hf Hf Hf O O O O Hf Hf O O O Hf O Hf O O O Hf Hf O O Hf O O Hf O Hf O O O Hf Hf O O O O O O Hf O O O O O O O O O O O O O O O Dy O O Ta O O Dy Ta Ta O O O Ta O Ta O O Ta O O O", "tags": "01101110110101000101001000100111001000011100110111111101000100000100111121112212122111121122111111222112222212221121222222121221111122122212111111111111111111111111111111", "positions_angstrom": [[2.528, 2.356, 8.005], [3.856, 9.091, 9.513], [9.143, 10.44, 10.851], [9.384, 2.866, 5.732], [3.25, 4.817, 11.275], [0.757, 5.825, 11.214], [6.179, 2.158, 16.342], [5.701, 1.542, 8.39], [4.832, 2.57, 11.054], [2.388, 8.453, 9.865], [9.777, 0.232, 6.002], [2.632, 7.533, 11.179], [1.121, 2.605, 8.779], [1.26, 2.157, 12.03], [4.651, 5.591, 5.462], [5.046, 5.304, 8.616], [5.757, 1.38, 6.777], [9.949, 9.339, 9.99], [10.267, 6.33, 7.818], [9.133, 2.408, 11.737], [6.161, 8.542, 8.12], [0.676, 4.146, 8.622], [5.287, 9.723, 12.979], [8.3, 8.687, 6.45], [2.06, 7.514, 8.603], [2.782, 2.344, 6.386], [6.755, 8.673, 17.368], [6.246, 7.569, 5.677], [6.214, 5.723, 7.585], [9.593, 7.852, 10.623], [1.104, 9.452, 10.066], [9.711, 6.28, 11.087], [2.756, 3.814, 5.698], [6.211, 10.37, 6.303], [7.175, 1.782, 10.308], [10.495, 1.789, 7.937], [9.468, 9.701, 8.456], [2.093, 6.323, 6.293], [4.251, 1.66, 6.164], [6.096, 8.489, 10.788], [1.205, 2.202, 10.386], [8.836, 5.634, 12.299], [6.706, 8.83, 6.623], [8.045, 3.649, 6.318], [5.883, 8.33, 12.391], [4.471, 4.169, 13.5], [3.29, 5.213, 6.281], [5.3, 1.723, 14.066], [0.893, 0.814, 12.866], [4.824, 6.635, 9.5], [3.962, 3.53, 12.03], [5.744, 4.037, 9.337], [7.417, 0.63, 12.699], [0.841, 9.15, 15.092], [1.117, 7.121, 7.332], [8.191, 1.138, 11.377], [1.428, 1.684, 5.737], [7.371, 4.934, 5.49], [9.78, 4.975, 8.584], [2.263, 6.06, 11.731], [6.162, 5.963, 5.979], [6.855, 2.518, 6.342], [9.676, 9.382, 6.885], [8.59, 4.231, 7.758], [10.389, 1.69, 6.306], [5.253, 8.212, 9.433], [3.717, 4.89, 7.811], [0.492, 8.458, 6.64], [6.163, 0.4, 13.716], [9.067, 5.369, 9.93], [5.838, 2.472, 9.741], [5.872, 9.199, 16.068], [3.521, 9.26, 24.538], [0.395, 2.292, 17.666], [2.131, 1.356, 18.356], [9.352, 4.732, 14.695], [1.772, 2.859, 24.108], [1.773, 8.108, 24.105], [8.737, 1.566, 20.424], [7.024, 6.819, 24.474], [6.989, 5.813, 20.83], [3.522, 5.444, 23.007], [5.273, 8.107, 24.106], [5.639, 7.671, 15.452], [7.072, 2.828, 20.126], [3.487, 5.65, 20.847], [9.119, 3.308, 17.943], [0.026, 0.195, 23.007], [8.365, 8.422, 19.849], [0.024, 5.575, 20.77], [0.02, 4.01, 24.531], [5.271, 9.575, 22.718], [1.841, 1.292, 20.376], [5.019, 2.02, 20.359], [3.906, 4.708, 17.501], [6.694, 6.427, 16.901], [7.113, 2.682, 18.027], [3.884, 3.264, 16.04], [0.023, 6.82, 24.474], [3.524, 1.57, 24.48], [1.773, 4.324, 22.716], [5.205, 6.653, 20.376], [9.472, 5.054, 16.718], [8.775, 9.578, 22.714], [1.775, 1.597, 22.526], [8.776, 6.849, 22.52], [8.772, 2.857, 24.1], [0.023, 9.262, 24.532], [6.895, 9.65, 19.231], [7.02, 4.008, 24.527], [5.269, 1.596, 22.52], [7.024, 1.568, 24.471], [8.756, 6.576, 20.223], [1.781, 4.541, 20.302], [5.272, 6.846, 22.522], [8.208, 0.912, 18.61], [5.271, 2.858, 24.101], [8.772, 4.327, 22.713], [8.778, 1.599, 22.518], [0.022, 5.443, 23.006], [1.775, 6.846, 22.522], [7.023, 0.192, 23.005], [0.657, 3.73, 16.364], [3.523, 4.011, 24.533], [9.599, 1.769, 14.484], [7.022, 5.444, 23.005], [3.523, 0.193, 23.011], [8.399, 6.027, 18.313], [3.107, 7.994, 14.855], [2.721, 5.655, 15.668], [3.122, 2.954, 20.539], [3.628, 0.47, 20.86], [1.775, 9.572, 22.714], [8.774, 8.11, 24.102], [7.19, 0.323, 20.93], [3.522, 6.819, 24.477], [0.023, 1.569, 24.477], [5.27, 4.325, 22.711], [2.182, 4.846, 18.449], [7.023, 9.26, 24.531], [5.537, 0.85, 18.802], [10.494, 0.461, 20.833], [8.373, 6.81, 15.841], [7.255, 4.387, 16.613], [7.336, 3.145, 13.801], [5.451, 8.505, 19.966], [4.49, 9.844, 16.46], [6.74, 5.467, 14.17], [5.131, 5.36, 15.912], [2.196, 3.699, 14.668], [5.216, 6.107, 18.383], [10.372, 0.739, 16.616], [5.892, 3.514, 14.949], [4.866, 7.12, 12.797], [2.305, 6.044, 13.374], [4.02, 1.276, 17.024], [8.23, 6.528, 13.922], [1.202, 7.238, 14.99], [4.963, 3.307, 18.558], [0.394, 6.54, 16.498], [2.107, 1.445, 15.345], [4.185, 6.566, 14.515], [10.248, 7.124, 13.848], [9.196, 3.224, 13.486], [0.478, 2.85, 19.842], [0.62, 3.446, 12.888], [0.612, 0.492, 14.867], [2.797, 2.511, 12.538], [7.342, 7.971, 13.059], [6.738, 10.141, 15.067]]}, "structure_after_r2SCAN": {"cell_angstrom": [10.5, 10.5, 30.0], "elements": "O O O O O O O O O Si O O Si Si O Si Si Si O O O O O O O Si O O O O O Si O O O O O O O O O O Si Si Si O Si O O O Si O O O Si Si O O Si Si Si O Si O Si Si O O Si O Si Si O Hf O O Hf Hf Hf O O Hf Hf O O O O Hf O O O O Hf Hf Hf Hf Hf O O O O Hf Hf O O O Hf O Hf O O O Hf Hf O O Hf O O Hf O Hf O O O Hf Hf O O O O O O Hf O O O O O O O O O O O O O O O Dy O O Ta O O Dy Ta Ta O O O Ta O Ta O O Ta O O O", "tags": "01101110110101000101001000100111001000011100110111111101000100000100111121112212122111121122111111222112222212221121222222121221111122122212111111111111111111111111111111", "positions_angstrom": [[2.528, 2.356, 8.005], [3.869, 9.148, 9.402], [9.254, 10.608, 10.817], [9.384, 2.866, 5.732], [3.286, 4.84, 11.03], [0.88, 5.95, 11.131], [6.155, 2.788, 16.148], [5.701, 1.542, 8.39], [4.786, 2.497, 10.94], [2.42, 8.519, 9.804], [9.777, 0.232, 6.002], [2.742, 7.631, 11.121], [1.121, 2.605, 8.779], [1.225, 2.37, 12.025], [4.651, 5.591, 5.462], [5.046, 5.304, 8.616], [5.757, 1.38, 6.777], [10.002, 9.445, 9.981], [10.267, 6.33, 7.818], [9.261, 2.623, 11.682], [6.161, 8.542, 8.12], [0.676, 4.146, 8.622], [5.405, 10.028, 12.851], [8.3, 8.687, 6.45], [2.06, 7.514, 8.603], [2.782, 2.344, 6.386], [6.713, 9.243, 17.306], [6.246, 7.569, 5.677], [6.214, 5.723, 7.585], [9.656, 7.961, 10.633], [1.156, 9.537, 10.012], [9.837, 6.387, 11.029], [2.756, 3.814, 5.698], [6.211, 10.37, 6.303], [7.274, 1.93, 10.254], [10.495, 1.789, 7.937], [9.468, 9.701, 8.456], [2.093, 6.323, 6.293], [4.251, 1.66, 6.164], [6.119, 8.633, 10.704], [1.212, 2.254, 10.383], [9.054, 5.778, 12.33], [6.706, 8.83, 6.623], [8.045, 3.649, 6.318], [5.98, 8.614, 12.309], [4.63, 4.311, 13.155], [3.29, 5.213, 6.281], [5.354, 2.034, 13.9], [0.806, 1.097, 12.936], [4.846, 6.659, 9.493], [3.964, 3.565, 11.85], [5.761, 4.062, 9.349], [7.556, 0.884, 12.658], [0.647, 9.664, 15.297], [1.117, 7.121, 7.332], [8.331, 1.347, 11.326], [1.428, 1.684, 5.737], [7.371, 4.934, 5.49], [9.78, 4.975, 8.584], [2.415, 6.123, 11.608], [6.162, 5.963, 5.979], [6.855, 2.518, 6.342], [9.676, 9.382, 6.885], [8.59, 4.231, 7.758], [10.389, 1.69, 6.306], [5.245, 8.243, 9.405], [3.717, 4.89, 7.811], [0.492, 8.458, 6.64], [6.242, 0.726, 13.595], [9.123, 5.433, 9.947], [5.871, 2.488, 9.706], [5.817, 9.74, 16.012], [3.507, 10.121, 24.42], [0.409, 2.914, 17.634], [2.166, 2.036, 18.284], [9.32, 5.096, 14.737], [1.758, 3.721, 23.99], [1.759, 8.97, 23.988], [8.671, 2.328, 20.288], [7.01, 7.68, 24.356], [6.978, 6.621, 20.721], [3.507, 6.306, 22.89], [5.258, 8.969, 23.988], [5.512, 8.228, 15.408], [7.01, 3.576, 19.968], [3.474, 6.47, 20.753], [9.114, 3.886, 17.99], [0.012, 1.056, 22.889], [8.394, 9.214, 19.734], [0.029, 6.38, 20.653], [0.006, 4.871, 24.414], [5.257, 10.436, 22.6], [1.857, 2.094, 20.296], [5.005, 2.754, 20.234], [3.894, 5.329, 17.319], [6.651, 7.028, 16.856], [7.031, 3.32, 17.885], [3.796, 3.848, 15.837], [0.009, 7.682, 24.356], [3.51, 2.431, 24.362], [1.759, 5.185, 22.598], [5.187, 7.415, 20.249], [9.395, 5.603, 16.764], [8.761, 10.44, 22.596], [1.761, 2.458, 22.408], [8.762, 7.711, 22.402], [8.758, 3.719, 23.983], [0.009, 10.123, 24.414], [6.895, 10.369, 19.105], [7.006, 4.869, 24.409], [5.255, 2.457, 22.402], [7.01, 2.43, 24.353], [8.762, 7.369, 20.13], [1.804, 5.342, 20.193], [5.258, 7.708, 22.405], [8.148, 1.567, 18.51], [5.257, 3.72, 23.983], [8.758, 5.188, 22.595], [8.764, 2.46, 22.4], [0.008, 6.305, 22.888], [1.761, 7.707, 22.405], [7.009, 1.053, 22.887], [0.666, 4.346, 16.358], [3.508, 4.872, 24.416], [9.599, 2.331, 14.47], [7.008, 6.305, 22.888], [3.508, 1.054, 22.894], [8.367, 6.764, 18.264], [2.918, 8.557, 14.603], [2.611, 6.312, 15.662], [3.171, 3.746, 20.442], [3.631, 1.25, 20.752], [1.761, 10.434, 22.596], [8.76, 8.972, 23.984], [7.136, 1.098, 20.812], [3.508, 7.68, 24.36], [0.009, 2.43, 24.36], [5.256, 5.186, 22.594], [2.261, 5.602, 18.355], [7.009, 10.121, 24.413], [5.533, 1.555, 18.657], [10.468, 1.316, 20.705], [8.324, 7.309, 15.705], [7.282, 5.061, 16.732], [7.358, 3.481, 13.533], [5.414, 9.254, 19.831], [4.464, 10.456, 16.367], [6.841, 5.757, 14.025], [5.122, 5.89, 15.682], [2.069, 4.268, 14.592], [5.148, 6.757, 18.254], [10.295, 1.339, 16.676], [5.86, 3.919, 14.595], [4.947, 7.449, 12.779], [2.611, 6.093, 13.231], [3.993, 1.912, 16.924], [8.309, 6.83, 13.86], [1.103, 7.825, 15.209], [4.917, 3.929, 18.354], [0.281, 7.135, 16.702], [2.02, 1.988, 15.337], [4.061, 7.147, 14.435], [10.404, 7.394, 13.896], [9.215, 3.711, 13.335], [0.594, 3.667, 19.713], [0.662, 3.763, 12.788], [0.519, 1.019, 14.94], [2.778, 2.676, 12.495], [7.456, 8.254, 12.929], [6.771, 10.565, 14.998]]}, "notes_on_the_results": {"known_limit": "Where our DFT code holds a lanthanide's 4f shell in the core, it uses pslibrary's PAW files with an added f projector. That projector was set by agreement with VASP, so a repeat in VASP isn't wholly independent. "}, "run_times": ["melt and quench of 2 cells with the learned potential PET-MAD, 64 runs (170 atoms): 2,599 to 6,915 s each on 4 vCPUs (AMD EPYC, Intel Xeon).", "r²SCAN relaxation in our DFT code, 128 runs (170 atoms): 125 to 1,267 s each on 16 vCPUs (AMD EPYC, Intel Xeon).", "HSE06 single point in our DFT code, 4 runs (170 atoms): 543 to 1,200 s each on 16 vCPUs (AMD EPYC, Intel Xeon)."]}